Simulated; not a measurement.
{"formula": "SrLaPdPt", "space_group": "Amm2", "property": "Bader charges", "method": {"name": "r²SCAN, with Bader's analysis of the density", "program": "our DFT code", "known_error": "In our tests on over 100 crystals, our DFT code's and VASP's mean charges of an element differed by 0.01 e in the median, and by about 0.3 e at most, in perchlorates, where our DFT code's match a calculation with all the electrons."}, "notes": ["A Bader charge is not an oxidation state: in a salt it's usually smaller, and in an alloy it also counts how the atoms share the space.", "Our own script averages the atoms' charges, and gives any maximum of the density on a bond between two like atoms of a non-metal or metalloid to those atoms.", "Electrons between the atoms, as in an electride, count as an atom's unless the density has a maximum there.", "The values leave out spin–orbit coupling."], "structure": {"cell": {"a": 4.455, "b": 4.068, "c": 11.513}, "sites": [["Sr", "2a", 0, 0, 0], ["La", "2b", 0.5, 0, 0.2722], ["Pd", "2b", 0.5, 0, 0.5661], ["Pt", "2a", 0, 0, 0.7265]], "relaxed_in": "r²SCAN", "starting_structure": "a calculated one from the Alexandria database"}, "values": {"mean_charges_e": {"Sr": 1.31, "La": 1.48, "Pd": -1.22, "Pt": -1.57}, "mean_basin_volumes_Å3": {"Sr": 19.3, "La": 23.6, "Pd": 29.8, "Pt": 31.6}}, "ground_state": {"method": "r²SCAN", "program": "our DFT code", "energy_above_hull_meV_per_atom": 18, "magnetic_order": "none"}, "run_times": {"this_property": ["Our DFT code, r²SCAN single point with Bader charges (4 atoms, 2,112 k-points): 57 s on 4 vCPUs (AMD EPYC)."]}}